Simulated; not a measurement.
{"formula": "PtS2", "space_group": "P6_3mc", "property": "infrared spectrum", "method": {"name": "r²SCAN+rVV10, from the harmonic vibrations at Γ and the Born charges, with the response to a field in r²SCAN", "program": "dft", "known_error": "In our tests of r²SCAN on 200 measured infrared and Raman lines of 41 crystals, half of the frequencies were within 1.6% and nine in ten within 7%, soft ones worst, but no intensity was compared with a measurement."}, "notes": ["By symmetry, the optical modes are 3E2, seen in Raman spectra alone; 2A1 + 2E1, seen in both Raman and infrared spectra; and 3B1, seen in neither.", "Only a few kinds of bond are examined in naming a mode's motion, so it may also stretch others.", "The lines are at their harmonic, transverse frequencies. Stability away from Γ wasn't calculated. Intensities are areas, averaged over directions and for a mole of the formula as it's written. A relative one has the largest as 100, and is null where symmetry forbids the line. Brackets give the direction of the field that is absorbed. Only the main shares of the kinetic energy are given.", "The values leave out spin–orbit coupling."], "caution": "The crystal's structure or ground state is in some doubt; see the notes after the results.", "structure": {"cell": {"a": 3.538, "c": 10.69}, "sites": [["Pt", "2b", "1/3", "2/3", 0], ["S", "2a", 0, 0, 0.1159], ["S", "2b", "1/3", "2/3", 0.3845]], "relaxed_in": "r²SCAN+rVV10", "starting_structure": "a calculated one from the Open Quantum Materials Database"}, "values": {"infrared_active_lines": 4, "strongest_line_cm-1": 315, "its_intensity_km_per_mol": 305, "total_intensity_km_per_mol": 336, "highest_polar_longitudinal_frequency_cm-1": 346, "lines": [{"frequency_cm-1": 28, "symmetry": "E2", "relative_intensity": null, "raman_active": true, "kinetic_energy": "Pt 77%, S 23%"}, {"frequency_cm-1": 42, "symmetry": "B1", "relative_intensity": null, "raman_active": false, "kinetic_energy": "Pt 78%, S 22%"}, {"frequency_cm-1": 300, "symmetry": "E2", "relative_intensity": null, "raman_active": true, "kinetic_energy": "S 100%"}, {"frequency_cm-1": 302, "symmetry": "E1 (⊥ c)", "relative_intensity": 10, "raman_active": true, "kinetic_energy": "S 99%"}, {"frequency_cm-1": 315, "symmetry": "E1 (⊥ c)", "relative_intensity": 100, "raman_active": true, "kinetic_energy": "S 77%, Pt 23%", "motion": "stretches Pt–S"}, {"frequency_cm-1": 324, "symmetry": "E2", "relative_intensity": null, "raman_active": true, "kinetic_energy": "S 77%, Pt 23%", "motion": "stretches Pt–S"}, {"frequency_cm-1": 326, "symmetry": "A1 (∥ c)", "relative_intensity": 0, "raman_active": true, "kinetic_energy": "S 76%, Pt 24%"}, {"frequency_cm-1": 335, "symmetry": "B1", "relative_intensity": null, "raman_active": false, "kinetic_energy": "S 83%, Pt 17%"}, {"frequency_cm-1": 339, "symmetry": "B1", "relative_intensity": null, "raman_active": false, "kinetic_energy": "S 95%"}, {"frequency_cm-1": 346, "symmetry": "A1 (∥ c)", "relative_intensity": 0, "raman_active": true, "kinetic_energy": "S 100%"}]}, "ground_state": {"method": "r²SCAN+rVV10", "program": "dft", "energy_above_hull_meV_per_atom": 0, "magnetic_order": "none"}, "notes_on_the_results": {"notes": ["The Born charges, as means over directions and each element's atoms, are 1.88 for Pt and −0.94 for S. A line's dipole needn't follow from the mean Born charges, since their principal values run from −0.12 to 2.88 for Pt and from −1.55 to 0.16 for S.", "The remaining notes are on the crystal's structure and ground state.", "At its size, the gap in r²SCAN+rVV10 is typically 20 to 40% too narrow, by our tests, and can be under half the real one."]}, "run_times": {"this_property": ["r²SCAN+rVV10 finite-difference Γ-point phonons with their ground state (6 atoms, 243 k-points): 29 s on 16 vCPUs (Intel Xeon).", "r²SCAN DFPT permittivity and Born charges with their ground state (6 atoms, 243 k-points, further k-points of its own for the field's response): 25 s on 4 vCPUs (Intel Xeon).", "Together these used 9.4 vCPU-minutes."]}}